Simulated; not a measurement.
{"material": "amorphous SiO₂/largely crystalline HfO₂ with an oxide layer of 75% Ti and 25% Ge", "family": "dipole layers between amorphous silica and largely crystalline hafnia", "design": {"dopant": "Ti", "codopant": "Ge", "share": 25}, "added_cations_1e14_per_cm2": {"Ge": 1.81, "Ti": 5.44}, "method": "Learned potentials made this structure. NEP89 quenched the two films, and PET-MAD relaxed them, and then, with every mass set to 25 u, melted the middle of the stack at 5000 K, held it at 3200 K for 4.5 ps, cooled it to 1400 K in 9 ps and then to 100 K, and relaxed it. r²SCAN at 500 eV (PAW, Γ point, dipole correction) then relaxed it for up to 12 steps, towards 0.12 eV/Å. Atoms tagged 0 stayed where the potentials put them, and those tagged 2 moved as one body. The undoped stacks' and crystalline oxides' values were calculated beforehand in the DFT code, with the same PAW files. A threshold shift is the vacuum step of a blank, which is the same stack with a layer of HfO₂, less this stack's.", "check_against_measurements": "This method missed its check: for six elements, differences between mean shifts were 0.32 V off, where 0.25 was allowed and predicting no change gives 0.44. That supports a large change's direction, and not its size. The other quantities are unchecked. No measured shift was compared for Ge. Measured with Ti alone, in other stacks: about +0.25 V for 1 nm of its oxide (Maeng et al., Applied Physics Letters 96, 082905, 2010).", "limits": "There is no silicon channel, gate metal or fixed charge, and the layer was put at the interface by hand. The potentials have no explicit long-range electrostatics. PET-MAD's energies favour large dipoles more than r²SCAN's do, so it probably exaggerates differences between layers. The slab's free faces can set its gap. The melt's height is fixed by an assumed volume for each oxide, which the added thickness mostly repeats.", "note": "This is one small glass. Its step scatters from glass to glass by 0.6 to 1.2 V, depending on the layer, so only the mean of many is a prediction. A state's shares are as the DFT code divides it among the atoms, and another division would give other shares.", "zero_of_the_shifts": "The blank only adds HfO₂ to HfO₂, which should shift nothing, yet its vacuum step lies 0.26 ± 0.05 V from that of the stack with no layer, for an unknown cause. So the zero of these shifts is unsure by about that much, and those from the blank were mostly more negative than the measured ones. This layer's mean shift is negative from the blank and positive from the stack with no layer, so the calculation doesn't show which way it moves a threshold.", "threshold_shift_of_all_cells_V": {"mean": -0.078, "standard_error": 0.054, "cells": 124, "mean_from_the_stack_with_no_layer": 0.187}, "r2SCAN": {"vacuum_step_hafnia_less_silica_eV": -1.433, "slab_gap_eV": 3.155, "highest_filled_state_shares": {"O": 0.96, "Si": 0.0, "Hf": 0.04, "Ti": 0.0, "Ge": 0.0}, "lowest_empty_state_shares": {"O": 0.21, "Si": 0.01, "Hf": 0.02, "Ti": 0.75, "Ge": 0.01}, "threshold_shift_V": -0.566, "largest_force_left_eV_per_angstrom": 0.597, "dopants": {"Ge": {"effective_coordination_number": 4.36, "oxygen_bond_angstrom": 1.791, "share_of_its_oxygens_on_Si": 0.22, "share_of_its_oxygens_on_Hf": 0.56}, "Ti": {"effective_coordination_number": 3.91, "oxygen_bond_angstrom": 1.83, "share_of_its_oxygens_on_Si": 0.39, "share_of_its_oxygens_on_Hf": 0.52}}, "Si_O_Si_bridges": 42, "oxygens_on_one_Si": 12, "O_O_bonds": 0}, "HSE06_on_that_structure": {"vacuum_step_hafnia_less_silica_eV": -1.545, "slab_gap_eV": 4.451}, "structure_from_the_learned_potentials": {"cell_angstrom": [10.5, 10.5, 29.0], "elements": "O O O O Si O O Si O O O Si O O Si O O Si O O O O O O O O O O Si O Si O Si O O Si O Si O O O O Si O Si O O Si O O Si Si Si O O Si O O O O O Si Si O Si Si O Si Si Si O O O O O O O O O O O Hf Hf O Hf Hf O O O O O O O O O O O O O Hf O Hf O Hf O O O Hf O O O O Hf O O O O O Hf O Hf O Hf Hf Hf Hf Hf Hf Hf Hf O O O Hf Hf O O Hf O O O Hf O Hf O O Ti Ti O Ge O O Ge O Ti O O O O Ti Ti O O O O Ti O O", "tags": "101111010100111100110011010010011000100010010101010101110000000101001001112111112221212111222121222222121211122211112212112111112122122222221112111111111111111111111111", "positions_angstrom": [[1.205, 1.784, 10.08], [8.316, 8.392, 5.473], [5.679, 3.699, 11.21], [0.691, 0.08, 11.917], [0.945, 1.658, 11.7], [8.166, 4.315, 12.27], [6.318, 6.711, 5.294], [6.136, 2.132, 11.275], [1.421, 1.264, 5.548], [5.886, 8.953, 10.237], [6.534, 1.057, 5.973], [5.37, 5.598, 5.986], [3.613, 9.967, 10.16], [4.13, 5.13, 9.699], [6.037, 7.962, 11.562], [10.093, 2.452, 12.113], [9.181, 1.003, 5.614], [1.27, 0.757, 8.845], [5.635, 8.902, 12.828], [7.731, 2.057, 11.053], [0.269, 9.429, 5.749], [5.67, 9.144, 5.781], [7.549, 7.431, 11.764], [3.169, 7.534, 9.013], [2.613, 5.385, 7.589], [5.23, 6.544, 11.501], [7.86, 4.992, 8.15], [8.038, 2.604, 7.331], [4.691, 5.02, 11.23], [3.978, 0.631, 5.749], [2.709, 4.539, 6.205], [9.213, 6.286, 9.994], [2.566, 8.742, 9.979], [3.137, 3.019, 6.502], [5.168, 0.045, 8.046], [8.206, 8.943, 8.373], [1.318, 9.639, 9.371], [0.126, 0.5, 6.132], [1.202, 4.577, 5.612], [2.591, 0.856, 7.918], [2.107, 2.286, 12.624], [9.595, 8.329, 7.794], [6.825, 8.054, 6.055], [3.698, 4.641, 12.46], [2.78, 1.459, 6.417], [5.483, 1.245, 10.118], [8.992, 4.563, 5.811], [8.858, 7.609, 10.844], [10.44, 6.802, 5.82], [4.373, 2.264, 14.592], [10.389, 5.257, 6.293], [10.397, 9.392, 12.673], [3.793, 6.082, 8.43], [10.082, 8.102, 11.756], [9.437, 3.695, 9.951], [9.98, 2.148, 16.724], [3.939, 5.173, 5.317], [8.042, 10.459, 7.808], [7.034, 8.044, 7.684], [0.086, 0.824, 7.744], [4.993, 6.322, 7.386], [9.786, 8.22, 6.179], [7.77, 4.099, 6.801], [8.458, 8.896, 9.934], [9.235, 4.966, 9.02], [5.088, 10.267, 9.63], [6.305, 4.276, 6.142], [5.329, 0.082, 6.423], [8.855, 3.166, 11.362], [7.97, 1.132, 6.696], [10.423, 5.112, 7.928], [2.396, 8.071, 11.483], [7.618, 10.243, 15.67], [4.409, 3.751, 20.008], [5.666, 7.137, 23.652], [1.898, 7.784, 19.483], [7.123, 5.557, 19.105], [6.87, 2.516, 19.365], [7.558, 10.491, 18.579], [4.938, 10.363, 15.397], [8.429, 1.886, 21.889], [1.709, 8.883, 23.278], [4.295, 0.134, 22.179], [0.02, 1.303, 18.007], [9.543, 3.636, 22.179], [9.119, 5.187, 19.262], [5.707, 5.38, 21.696], [4.471, 8.776, 17.821], [7.526, 8.058, 17.877], [9.403, 7.109, 19.922], [8.108, 7.132, 23.704], [2.857, 0.133, 23.702], [3.18, 5.384, 21.89], [4.137, 2.959, 17.393], [0.416, 7.136, 23.65], [2.584, 6.01, 17.133], [5.666, 3.633, 23.654], [0.459, 8.882, 21.693], [2.857, 3.633, 23.706], [1.708, 5.383, 23.278], [8.108, 0.133, 23.702], [6.961, 8.882, 23.279], [5.365, 0.908, 17.511], [1.709, 1.881, 23.278], [4.438, 7.205, 20.085], [0.457, 5.384, 21.692], [1.988, 0.001, 18.929], [3.441, 8.945, 19.518], [1.953, 3.045, 18.966], [3.18, 1.885, 21.89], [8.431, 8.883, 21.889], [8.428, 5.384, 21.888], [0.998, 7.221, 17.868], [7.922, 2.342, 14.376], [10.229, 0.951, 15.622], [9.566, 0.308, 20.058], [8.108, 3.635, 23.706], [5.707, 1.875, 21.696], [5.248, 5.505, 19.549], [0.456, 1.875, 21.694], [3.866, 7.434, 16.282], [5.038, 5.908, 17.53], [6.96, 1.882, 23.28], [8.84, 8.963, 19.192], [6.296, 9.577, 16.999], [6.858, 6.294, 16.852], [4.993, 1.966, 19.236], [2.386, 3.983, 17.192], [4.294, 3.635, 22.182], [1.01, 1.594, 19.734], [2.857, 7.133, 23.704], [5.708, 8.881, 21.696], [4.329, 0.252, 20.068], [9.545, 0.134, 22.177], [6.96, 5.383, 23.28], [3.18, 8.884, 21.889], [0.417, 3.635, 23.648], [4.295, 7.135, 22.179], [5.667, 0.135, 23.652], [0.416, 0.134, 23.65], [2.507, 4.085, 15.154], [1.237, 10.303, 16.999], [9.509, 3.28, 19.9], [9.545, 7.134, 22.177], [2.544, 1.098, 16.36], [5.865, 7.807, 15.901], [3.168, 3.358, 13.677], [4.972, 10.448, 13.526], [8.591, 5.221, 17.236], [2.549, 8.547, 13.188], [2.156, 8.58, 16.714], [3.26, 10.169, 13.162], [4.266, 1.474, 16.176], [10.286, 8.98, 17.881], [8.354, 1.666, 19.003], [6.876, 5.231, 15.126], [9.048, 10.051, 13.268], [0.444, 3.408, 16.511], [9.561, 4.656, 14.559], [8.604, 0.687, 14.599], [10.092, 5.21, 16.187], [0.017, 6.861, 16.039], [8.48, 2.388, 17.239], [0.925, 8.856, 13.825], [5.778, 1.329, 12.639], [7.925, 4.17, 14.083], [3.353, 7.542, 14.361], [0.361, 5.327, 18.207]]}, "structure_after_r2SCAN": {"cell_angstrom": [10.5, 10.5, 29.0], "elements": "O O O O Si O O Si O O O Si O O Si O O Si O O O O O O O O O O Si O Si O Si O O Si O Si O O O O Si O Si O O Si O O Si Si Si O O Si O O O O O Si Si O Si Si O Si Si Si O O O O O O O O O O O Hf Hf O Hf Hf O O O O O O O O O O O O O Hf O Hf O Hf O O O Hf O O O O Hf O O O O O Hf O Hf O Hf Hf Hf Hf Hf Hf Hf Hf O O O Hf Hf O O Hf O O O Hf O Hf O O Ti Ti O Ge O O Ge O Ti O O O O Ti Ti O O O O Ti O O", "tags": "101111010100111100110011010010011000100010010101010101110000000101001001112111112221212111222121222222121211122211112212112111112122122222221112111111111111111111111111", "positions_angstrom": [[1.202, 1.827, 10.044], [8.316, 8.392, 5.473], [5.467, 3.503, 11.393], [0.487, 0.14, 11.761], [0.817, 1.709, 11.629], [7.982, 4.401, 11.879], [6.318, 6.711, 5.294], [6.136, 2.01, 11.375], [1.421, 1.264, 5.548], [5.802, 8.79, 10.201], [6.534, 1.057, 5.973], [5.37, 5.598, 5.986], [3.547, 9.891, 10.049], [4.208, 5.06, 9.63], [6.0, 7.828, 11.54], [9.969, 2.517, 12.055], [9.181, 1.003, 5.614], [1.27, 0.757, 8.845], [5.614, 8.758, 12.817], [7.68, 2.041, 10.909], [0.269, 9.429, 5.749], [5.67, 9.144, 5.781], [7.526, 7.33, 11.739], [3.119, 7.479, 9.026], [2.613, 5.385, 7.589], [5.233, 6.393, 11.525], [7.86, 4.992, 8.15], [8.038, 2.604, 7.331], [4.603, 4.922, 11.203], [3.978, 0.631, 5.749], [2.709, 4.539, 6.205], [9.264, 6.271, 10.012], [2.469, 8.711, 9.914], [3.137, 3.019, 6.502], [5.168, 0.045, 8.046], [8.206, 8.943, 8.373], [1.25, 9.633, 9.322], [0.126, 0.5, 6.132], [1.202, 4.577, 5.612], [2.591, 0.856, 7.918], [1.95, 2.28, 12.605], [9.595, 8.329, 7.794], [6.825, 8.054, 6.055], [3.423, 4.71, 12.293], [2.78, 1.459, 6.417], [5.4, 1.019, 10.373], [8.992, 4.563, 5.811], [8.844, 7.584, 10.854], [10.44, 6.802, 5.82], [4.189, 2.44, 14.4], [10.389, 5.257, 6.293], [10.212, 9.526, 12.627], [3.793, 6.082, 8.43], [10.002, 8.134, 11.83], [9.465, 3.623, 9.823], [9.494, 2.324, 16.272], [3.939, 5.173, 5.317], [8.042, 10.459, 7.808], [7.034, 8.044, 7.684], [0.086, 0.824, 7.744], [4.993, 6.322, 7.386], [9.786, 8.22, 6.179], [7.77, 4.099, 6.801], [8.423, 8.868, 9.942], [9.235, 4.966, 9.02], [5.048, 10.143, 9.615], [6.305, 4.276, 6.142], [5.329, 0.082, 6.423], [8.775, 3.182, 11.2], [7.97, 1.132, 6.696], [10.423, 5.112, 7.928], [2.221, 8.106, 11.425], [6.941, 10.536, 15.086], [4.009, 4.01, 19.64], [5.239, 7.366, 23.282], [1.5, 7.94, 19.318], [6.799, 5.676, 18.683], [6.401, 2.679, 19.015], [7.251, 10.705, 18.13], [4.385, 10.373, 15.245], [8.002, 2.115, 21.52], [1.282, 9.112, 22.908], [3.868, 0.363, 21.809], [-0.352, 1.501, 17.548], [9.115, 3.865, 21.809], [8.788, 5.375, 18.842], [5.28, 5.609, 21.326], [4.258, 8.946, 17.597], [7.184, 8.261, 17.551], [9.084, 7.288, 19.503], [7.681, 7.361, 23.334], [2.429, 0.362, 23.333], [2.752, 5.613, 21.521], [3.597, 3.064, 17.121], [-0.012, 7.364, 23.28], [2.336, 6.192, 17.09], [5.239, 3.862, 23.284], [0.031, 9.111, 21.323], [2.429, 3.862, 23.336], [1.281, 5.612, 22.908], [7.68, 0.362, 23.333], [6.534, 9.111, 22.91], [4.98, 1.109, 17.216], [1.282, 2.11, 22.909], [4.053, 7.399, 19.717], [0.03, 5.613, 21.322], [1.542, 0.154, 18.54], [3.0, 9.16, 19.137], [1.539, 3.166, 18.712], [2.752, 2.114, 21.52], [8.004, 9.112, 21.519], [8.001, 5.614, 21.518], [0.66, 7.356, 17.702], [7.895, 2.824, 14.243], [9.614, 1.059, 15.24], [9.155, 0.533, 19.684], [7.68, 3.864, 23.336], [5.28, 2.104, 21.326], [4.908, 5.726, 19.182], [0.029, 2.104, 21.324], [3.566, 7.592, 16.125], [4.755, 6.06, 17.147], [6.532, 2.111, 22.91], [8.478, 9.165, 18.828], [5.936, 9.779, 16.725], [6.552, 6.503, 16.469], [4.504, 2.187, 18.909], [1.89, 4.22, 17.006], [3.866, 3.864, 21.813], [0.552, 1.697, 19.353], [2.429, 7.362, 23.334], [5.28, 9.11, 21.326], [3.857, 0.46, 19.717], [9.118, 0.363, 21.807], [6.532, 5.612, 22.911], [2.752, 9.112, 21.519], [-0.011, 3.864, 23.278], [3.867, 7.364, 21.81], [5.239, 0.364, 23.282], [-0.012, 0.363, 23.28], [2.184, 4.279, 14.982], [0.769, 10.421, 16.558], [9.058, 3.484, 19.534], [9.118, 7.363, 21.807], [2.108, 1.177, 15.914], [5.552, 8.016, 15.601], [2.918, 3.495, 13.569], [5.008, 10.321, 13.512], [8.416, 5.681, 16.806], [2.388, 8.735, 13.058], [1.908, 8.763, 16.678], [3.36, 10.208, 12.854], [3.817, 1.604, 15.919], [9.906, 9.098, 17.513], [7.926, 1.934, 18.649], [6.54, 5.465, 14.734], [8.802, 10.143, 13.095], [-0.023, 3.589, 16.05], [9.261, 5.313, 14.02], [7.986, 0.967, 14.044], [9.872, 5.469, 15.677], [0.099, 7.012, 15.686], [8.072, 2.699, 16.957], [0.822, 9.214, 13.8], [6.213, 1.197, 12.836], [7.693, 4.543, 13.694], [3.068, 7.649, 14.207], [0.113, 5.392, 17.896]]}, "run_times": ["melt and quench of 2 cells with the learned potential PET-MAD, 64 runs (168 atoms): 2,078 to 5,121 s each on 4 vCPUs (AMD EPYC, Intel Xeon).", "r²SCAN relaxation, 128 runs (168 atoms): 101 to 669 s each on 16 vCPUs (AMD EPYC, Intel Xeon).", "HSE06 single point, 4 runs (168 atoms): 376 to 597 s each on 16 vCPUs (AMD EPYC)."]}